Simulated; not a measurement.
{"formula": "Nb3Se5Cl7", "space_group": "P2_1/m", "property": "relaxed structure and ground state", "method": {"name": "r²SCAN0", "program": "dft", "in_general": "The crystal is relaxed with density functional theory in a plane-wave PAW code, using r²SCAN0, a hybrid of r²SCAN with a quarter of exact exchange, with spin. DFT starts from a learned potential's guess (PET-MAD or PET-OMat) where that lies near the starting structure, and from the starting structure too where the guess goes far. A few collinear magnetic orders are tried wherever a moment survives, and the relaxation keeps the starting symmetry unless such an order lowers it. All this is at 0 K, for perfectly ordered crystals, without zero-point energy, spin–orbit coupling, a Hubbard U or long-range dispersion forces. Here r²SCAN relaxes each crystal first and searches its magnetic orders. r²SCAN0 then relaxes it again on a coarser k-mesh, and its energy is corrected to the usual mesh by the change that r²SCAN shows between the two. In HSE06, where we tested it, that leaves an error of about 2 meV per atom in an insulator, and up to 20 in a metal. Where both functionals give a crystal no moments and a gap of over 0.15 eV, and r²SCAN shows that the coarser mesh displaces its structure, that is corrected in the same way.", "caveats": ["Here k is in the reciprocal axes of the conventional cell. r²SCAN0 is meant for wide gaps. In our tests, those that it put under 5 eV were 0.8 eV too wide on average."]}, "structure": {"cell": {"a": 8.163, "b": 12.647, "c": 8.283, "beta": 108.45}, "sites": [["Nb", "2e", 0.1014, 0.25, 0.0238], ["Nb", "4f", 0.475, 0.1083, 0.4417], ["Se", "2e", 0.0726, 0.25, 0.745], ["Se", "4f", 0.2277, 0.5305, 0.3815], ["Se", "4f", 0.3352, 0.026, 0.6558], ["Cl", "2e", 0.2265, 0.25, 0.379], ["Cl", "2e", 0.5594, 0.25, 0.6795], ["Cl", "2e", 0.6527, 0.25, 0.3517], ["Cl", "4f", 0.0854, 0.6185, 0.9513], ["Cl", "4f", 0.3423, 0.1168, 0.1065]], "relaxed_in": "r²SCAN0", "starting_structure": "a measured one from the Crystallography Open Database", "before_relaxation": {"space_group": "P2_1/m", "cell": {"a": 7.599, "b": 12.675, "c": 8.051, "beta": 106.27}, "sites": [["Nb", "2e", 0.0939, 0.25, 0.0223], ["Nb", "4f", 0.4767, 0.11, 0.4392], ["Se", "2e", 0.0697, 0.25, 0.7369], ["Se", "4f", 0.213, 0.5303, 0.3756], ["Se", "4f", 0.315, 0.0265, 0.657], ["Cl", "2e", 0.2108, 0.25, 0.375], ["Cl", "2e", 0.5545, 0.25, 0.6819], ["Cl", "2e", 0.6762, 0.25, 0.3532], ["Cl", "4f", 0.1094, 0.6164, 0.9596], ["Cl", "4f", 0.354, 0.1182, 0.0983]]}}, "values": {"volume_Å3_per_atom": 27.04, "density_g_per_cm3": 3.77, "formation_energy_eV_per_atom": -1.261, "band_gap_eV": 3.19, "least_direct_gap_eV": 3.19, "magnetic_order": "none"}, "measured": ["Measured at an unlisted temperature: a = 7.599 Å, b = 12.675 Å, c = 8.051 Å and β = 106.27° (Rijnsdorp and Jellinek, Journal of Solid State Chemistry 28, 149, 1979; COD 1525157). The relaxed volume is 9.0% larger. In the measured cell, the relaxed fractional coordinates put every atom within 0.18 Å of its measured place."], "notes_on_the_results": {"notes": ["Relaxed Nb₃Se₅Cl₇: space group P2_1/m, 30 atoms in the primitive cell, 27.04 Å³ per atom, 3.77 g/cm³", "Neighbours: Nb1 has 1 Se at 2.25 Å and 5 Cl (2 at 2.31, 2 at 2.51 and 1 at 2.79 Å) [NbSeCl₅ octahedron, uneven bonds, angles 74 to 104°]. Nb2 has 4 Cl at 2.56 to 2.64 Å, 4 Se (1 at 2.59, 2 at 2.60 and 1 at 2.61 Å) and 1 Nb at 2.89 Å. Se1 has 1 Nb at 2.25 Å. Se2 and Se3 have 1 Se at 2.28 Å and 2 Nb at 2.59 to 2.61 Å. Cl1 has 3 Nb (2 at 2.63 and 1 at 2.79 Å). Cl2, Cl3 and Cl5 have 2 Nb at 2.51 to 2.64 Å (88 to 110° apart). Cl4 has 1 Nb at 2.31 Å.", "The strongest bonds, judged by their lengths, form chains, and the shortest contact between those is Cl–Cl at 3.51 Å.", "Formation energy: −1.261 eV per atom, from bcc Nb (space group Im-3m), trigonal Se (space group P3_121) and Cl₂ molecules.", "Magnetism: no moments.", "r²SCAN had relaxed the crystal to 27.01 Å³ per atom.", "Band gap (r²SCAN0): 3.19 eV, direct, at the zone-boundary point k = (0.5, 0, −0.5). On this structure r²SCAN's gap is 1.48 eV, from the zone-boundary point k = (0.5, 0, 0) to the zone-boundary point k = (0, 0, 0.5), and its least direct gap is 1.49 eV. Here k is in the reciprocal axes of the conventional cell. r²SCAN0 is meant for wide gaps. In our tests, those that it put under 5 eV were 0.8 eV too wide on average."]}, "run_times": {"this_calculation": ["r²SCAN single point, 2 runs (30 atoms): 11 s (12 k-points, spin-polarised) and 19 s (64 k-points) on 16 vCPUs (AMD EPYC).", "r²SCAN single point (30 atoms, 8 k-points): 18 s on 4 vCPUs (AMD EPYC).", "r²SCAN relaxation, 2 runs (30 atoms): 45 s (48 k-points, 2 steps) and 1.8 min (12 k-points, 10 steps) on 16 vCPUs (Intel Xeon).", "r²SCAN0 relaxation (30 atoms, 8 k-points, 8 steps): 2.1 min on 32 vCPUs (AMD EPYC).", "r²SCAN single point with band energies, 2 runs (30 atoms, 12 k-points): 24 s (bands at 48 k-points) and 46 s (bands at 36 k-points) on 16 vCPUs (AMD EPYC).", "r²SCAN0 single point with band energies (30 atoms, 12 k-points, bands at 2 k-points): 40 s on 32 vCPUs (AMD EPYC).", "Together these used 2.6 vCPU-hours."]}}